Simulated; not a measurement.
{"formula": "Ca2InSn5", "space_group": "Pbam", "property": "Mössbauer parameters", "of": {"nucleus": "119Sn"}, "method": {"name": "r²SCAN", "program": "dft", "known_error": "In our tests its isomer shifts missed 27 measured ones by 0.12 mm/s on average, and its splittings were typically a quarter off, and too large for tin(II)."}, "notes": ["The parameters are for atoms at rest. Velocities are for the γ ray of 23.87 keV. The splitting has the sign of eQVzz, for the excited level's tabulated quadrupole moment Q of −132 mb (Stone, IAEA, INDC(NDS)-0833, 2021). A site's number counts its element's sites in the structure's order.", "The isomer shift is against CaSnO₃ or SnO₂, from the density at the nucleus by a straight line that is fitted to the measured shifts of 27 sites. How well it ranks similar crystals hasn't been tested.", "Spin–orbit coupling is left out, which can move the gradients at and beside In and Sn. In our tests it moved some heavy elements' by next to nothing, and Bi's in Bi₂Se₃ by over half.", "The remaining notes are on the crystal's structure and ground state.", "r²SCAN puts grey tin, the reference for Sn, about 0.1 eV per atom too far below white tin, the metal (against the real difference in Mehl et al., arXiv:2010.07168). So a metal's formation energy can be about 0.1 eV too high for each Sn atom, as our fit to measured intermetallics also finds, with a wide scatter. That changes its energy above the hull only where elemental Sn is a competing phase."], "structure": {"cell": {"a": 6.711, "b": 13.352, "c": 4.728}, "sites": [["Ca", "4g", 0.2416, 0.3727, 0], ["In", "2b", 0, 0, 0.5], ["Sn", "2d", 0, 0.5, 0.5], ["Sn", "4g", 0.242, 0.123, 0], ["Sn", "4h", 0.0092, 0.7498, 0.5]], "relaxed_in": "r²SCAN", "starting_structure": "a calculated one from the Alexandria database"}, "values": {"sites": {"Sn1": {"isomer_shift_mm_per_s": 2.57, "quadrupole_splitting_mm_per_s": -1.17, "Vzz_1e21_V_per_m2": 14.1, "asymmetry": 0.17, "Vzz_axis": "at 40° to its shortest bond (to Sn)"}, "Sn2": {"isomer_shift_mm_per_s": 2.55, "quadrupole_splitting_mm_per_s": -1.05, "Vzz_1e21_V_per_m2": 12.6, "asymmetry": 0.24, "Vzz_axis": "along c"}, "Sn3": {"isomer_shift_mm_per_s": 2.58, "quadrupole_splitting_mm_per_s": -1.1, "Vzz_1e21_V_per_m2": 13.3, "asymmetry": 0.08, "Vzz_axis": "at 88° to its shortest bond (to Ca)"}}, "mean_isomer_shift_mm_per_s": 2.57}, "ground_state": {"method": "r²SCAN", "program": "dft", "energy_above_hull_meV_per_atom": 49, "magnetic_order": "none"}, "notes_on_the_results": {"notes": ["By Löwdin's projections, Sn1's valence shell holds 1.55 s and 2.56 p electrons, of which the p orbital along the axis of Vzz holds 0.72 electrons, and the two across it 0.92 each on average; Sn2's valence shell holds 1.55 s and 2.56 p electrons, of which the p orbital along the axis of Vzz holds 0.73 electrons, and the two across it 0.92 each on average; Sn3's valence shell holds 1.56 s and 2.55 p electrons, of which the p orbital along the axis of Vzz holds 0.72 electrons, and the two across it 0.92 each on average. These counts move charge from anions to cations, so they compare only between sites with like neighbours, and to about 0.03 electron. In our tests such counts followed large changes of a gradient, but not always those of about 10%. In a few test crystals an s electron was worth about +3.6 mm/s of shift, and a p electron −0.4."]}, "run_times": {"this_property": ["r²SCAN single point with electric field gradients, 2 runs (16 atoms): 17 s (216 k-points) and 25 s (448 k-points) on 16 vCPUs (AMD EPYC).", "r²SCAN single point (16 atoms, 216 k-points): 25 s on 16 vCPUs (AMD EPYC).", "Together these used 18 vCPU-minutes."]}}